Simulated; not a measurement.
{"formula": "Ti6MoPd", "space_group": "I4/mmm", "property": "orbital make-up of the electronic states", "method": {"name": "r²SCAN, with Löwdin's projections of the states", "program": "our DFT code", "known_error": "In our tests on 61 crystals, our DFT code and VASP agreed within 0.05 eV on a centre and 1 point on a share nine times in ten, but another choice of orbitals often changes a share by 10 to 60% of itself, and typically moves a centre by 0.1 eV, or by 0.3 for an early metal's d and 0.7 for a metal's p."}, "notes": ["Our DFT code projects the states on free atoms' orbitals, made orthogonal by Löwdin's method, and our own script averages over energy, so counts and shares are approximate.", "A shell's centre is the mean energy of the middle 80% of its filled states, over all its element's atoms, and its marks are the means around their 10% and 90% points. Its count includes its share of the bonds, so a formally empty shell has one too.", "Energies are from the Fermi level, and states are counted down to −12 eV, or −17 for Ti 3d and Mo 4d. A shell may have gaps between its marks, so its centre is a mean and needn't be a level. Weight in a distant band can pull a mark far out, and the centre too.", "Densities of states are of both spins, and are converged to about 5%, except beside narrow peaks and in dips. Those at the Fermi level are averaged over about 0.1 eV, so beside a steep edge they take in its tail.", "The rest of the states lies in shells that aren't named, such as most elements' outer s, or in no orbital, as between the atoms. Most metals' empty p shells aren't projected on, so their neighbours' counts and shares take in part of that weight.", "The remaining notes are on the crystal's structure and ground state.", "r²SCAN can give a metal moments that are too large, or that the real one lacks, and can choose the wrong order."], "values": {"filled_shells": {"Ti 3d": {"electrons_per_atom": 2.9, "centre_eV": -1.23, "lower_mark_eV": -3.2, "upper_mark_eV": -0.3}, "Mo 4d": {"electrons_per_atom": 5.7, "centre_eV": -1.63, "lower_mark_eV": -3.6, "upper_mark_eV": -0.5}, "Pd 4d": {"electrons_per_atom": 9.1, "centre_eV": -4.24, "lower_mark_eV": -4.6, "upper_mark_eV": -2.8}}, "states_at_the_fermi_level_per_eV_per_atom": 1.13, "mean_states_per_eV_per_atom_in_ranges_from_the_fermi_level": {"−1.5 to 0 eV": 1.34, "−0.3 to 0 eV": 1.03, "0 to 0.3 eV": 1.2, "0 to 1.5 eV": 1.04}, "shares_at_the_fermi_level_percent": {"Ti 3d": 73, "Mo 4d": 7, "Pd 4d": 3, "the rest": 18}, "states_at_the_fermi_level_per_eV_per_atom_of_its_element": {"Ti 3d": 1.1, "Mo 4d": 0.6, "Pd 4d": 0.25}}, "structure": {"cell": {"a": 4.459, "c": 13.217}, "sites": [["Ti", "4e", 0, 0, 0.2451], ["Ti", "8g", 0, 0.5, 0.117], ["Mo", "2a", 0, 0, 0], ["Pd", "2b", 0, 0, 0.5]], "relaxed_in": "r²SCAN", "starting_structure": "a calculated one from the Alexandria database"}, "ground_state": {"method": "r²SCAN", "program": "our DFT code", "energy_above_hull_meV_per_atom": 56, "magnetic_order": "antiferromagnetic"}, "notes_on_the_results": {"notes": ["Within 1.5 eV of the Fermi level the density of states, per eV and atom and averaged over about 0.1 eV, is highest (2.04) at −0.70 eV. It stays above half of that from −1.28 to −0.23 eV. Within 1.5 eV of the Fermi level it is lowest (0.63) at +0.80 eV."]}, "run_times": {"this_property": ["Our DFT code, r²SCAN single point with density of states (8 atoms, 9×9×9 k-mesh, 16×16×16 k-mesh for the density of states, spin-polarised): 57 s on 16 vCPUs (AMD EPYC)."]}}